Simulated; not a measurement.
{"formula": "Sr8PdAg2", "space_group": "C2/m", "property": "relaxed structure and formation energy", "method": {"name": "r²SCAN", "program": "dft", "known_error": "On alloys and other crystals with few anions or none in our tests, it missed measured formation enthalpies by 0.05 eV per atom and volumes by 1.5% on average. Its competing phases and elements may have used any of our builds. Put on one zero, their energies agreed within 0.13 meV per atom in nine of ten, but about one magnetic run in fifty ended in another state."}, "notes": ["A learned potential took the relaxation's first steps, and DFT finished it. No distortion of lower symmetry was looked for, except any that an order of spins or orbitals brings, so the crystal may be unstable against one.", "The hull is built from a list of measured and predicted phases of these elements, in the same method. Most of those were relaxed by a learned potential and then loosely by DFT, which in a few left the potential's cell as it was.", "In our tests the cohesive energies of 22 transition metals missed by 0.4 eV per atom on average, and a compound carries its elements' errors in proportion.", "The states at the Fermi level are averaged over about 0.1 eV.", "A label such as Sr1 counts that element's sites, in the structure's order.", "The formation energy is relative to fcc Sr (ferromagnetic in r²SCAN, unlike the real metal; the moments lower that metal by about 8 meV per Sr atom), fcc Pd (ferromagnetic in r²SCAN, unlike the real metal; the moments lower that metal by about 10 meV per Pd atom) and fcc Ag.", "Our list of phases has no other structure of this formula, so none was compared."], "values": {"formation_energy_eV_per_atom": -0.209, "energy_above_hull_meV_per_atom": 34, "cohesive_energy_eV_per_atom": 2.41, "band_gap_eV": 0.0, "states_at_fermi_level_per_eV_per_atom": 0.72, "unenhanced_sommerfeld_coefficient_mJ_per_K2_per_mol_of_atoms": 1.7, "density_g_per_cm3": 3.54, "volume_Å3_per_atom": 43.68, "magnetic_order": "none", "dimensions_of_bonding": 3, "is_polar": false, "nearest_neighbours_Å": {"Sr–Pd": 2.99, "Sr–Ag": 3.22}, "neighbours": {"Sr1": "1 Pd at 2.99 Å and 1 Ag at 3.26 Å (Pd–Sr–Ag 167°)", "Sr2": "2 Ag at 3.24 and 3.49 Å (106° apart) and 8 Sr at 4.06 to 4.43 Å", "Sr3": "1 Pd at 3.02 Å, 2 Ag at 3.22 and 3.43 Å and 9 Sr at 4.03 to 4.43 Å", "Pd": "6 Sr (2 at 2.99 and 4 at 3.02 Å) [octahedron, angles 84 to 96°]", "Ag": "7 Sr at 3.22 to 3.49 Å"}, "lowest_mixture_of_other_formulas": [{"formula": "Sr6Pd", "space_group": "Pnma", "share_of_atoms": 0.636, "formation_energy_eV_per_atom": -0.217, "structure_is_from": "Alexandria"}, {"formula": "SrAg", "space_group": "Pnma", "share_of_atoms": 0.364, "formation_energy_eV_per_atom": -0.289, "structure_is_from": "the Materials Project"}], "energy_above_that_mixture_meV_per_atom": 34}, "structure": {"cell": {"a": 13.717, "b": 9.835, "c": 7.486, "beta": 107.91}, "sites": [["Sr", "4i", 0.1316, 0, 0.7479], ["Sr", "4i", 0.4189, 0, 0.2225], ["Sr", "8j", 0.144, 0.2049, 0.246], ["Pd", "2a", 0, 0, 0], ["Ag", "4i", 0.3167, 0, 0.5596]], "relaxed_in": "r²SCAN", "before_relaxation": {"source": "a calculated one from the Alexandria database", "space_group": "C2/m", "cell": {"a": 13.763, "b": 9.935, "c": 7.421, "beta": 108.24}, "sites": [["Sr", "4i", 0.1311, 0, 0.7441], ["Sr", "4i", 0.4176, 0, 0.2159], ["Sr", "8j", 0.1451, 0.204, 0.2437], ["Pd", "2a", 0, 0, 0], ["Ag", "4i", 0.3195, 0, 0.5627]]}}, "notes_on_the_results": {"notes": ["No moments survive from a start with parallel spins."]}, "run_times": {"relaxation_and_ground_state": ["The learned potential PET-MAD, first guess at the structure, which DFT may not use (11 atoms): 16 s on 4 vCPUs (AMD EPYC).", "r²SCAN single point, 2 runs (11 atoms): 15 s (75 k-points, light settings) and 56 s (24 k-points, spin-polarised) on 4 vCPUs (AMD EPYC).", "r²SCAN single point (11 atoms, 75 k-points, spin-polarised, light settings): 16 s on 16 vCPUs (AMD EPYC).", "r²SCAN relaxation, 2 runs (11 atoms): 16 s (80 k-points, 5 steps) and 17 s (175 k-points, 3 steps) on 16 vCPUs (AMD EPYC).", "r²SCAN single point with band energies (11 atoms, 105 k-points, bands at 162 k-points): 25 s on 16 vCPUs (AMD EPYC).", "Together these used 26 vCPU-minutes."]}}